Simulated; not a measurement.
{"formula": "BaSr3Ti4O12", "space_group": "I4mm", "property": "orbital make-up of the electronic states", "method": {"name": "r²SCAN, with Löwdin's projections of the states", "program": "our DFT code", "known_error": "In our tests on 61 crystals, our DFT code and VASP agreed within 0.05 eV on a centre and 1 point on a share nine times in ten, but another choice of orbitals often changes a share by 10 to 60% of itself, and typically moves a centre by 0.1 eV, or by 0.3 for an early metal's d and 0.7 for a metal's p."}, "notes": ["Our DFT code projects the states on free atoms' orbitals, made orthogonal by Löwdin's method, and our own script averages over energy, so counts and shares are approximate.", "A shell's centre is the mean energy of the middle 80% of its filled states, over all its element's atoms, and its marks are the means around their 10% and 90% points. Its count includes its share of the bonds, so a formally empty shell has one too.", "What a shell has below the lowest energy that is counted, as in the 2s bands of N, O and F, is left out, so its count can be short.", "Energies are from the valence-band top, and states are counted down to −12 eV, or −17 for Ba 5p. A shell may have gaps between its marks, so its centre is a mean and needn't be a level. Weight in a distant band can pull a mark far out, and the centre too.", "The shares of the highest filled and the lowest empty state are means over any states that are degenerate with them. Those within 0.3 eV can differ, since a flatter band nearby can outweigh that state.", "The rest of the states lies in shells that aren't named, such as most elements' outer s, or in no orbital, as between the atoms. Most metals' empty p shells aren't projected on, so their neighbours' counts and shares take in part of that weight.", "The empty d shells of Ba and Sr are projected on for the shares, and not for the counts.", "The d shells of Ba and Sr are wide enough to take in part of the neighbours' states, so their weight in the filled states can be too high.", "These states are calculated without spin–orbit coupling, which would split Ba 5p.", "The remaining notes are on the crystal's structure and ground state.", "The gap in r²SCAN is typically 20 to 30% too narrow, by our tests."], "values": {"filled_shells": {"Ba 5p": {"electrons_per_atom": 5.9, "centre_eV": -10.19, "lower_mark_eV": -10.2, "upper_mark_eV": -7.9}, "Ti 3d": {"electrons_per_atom": 2.0, "centre_eV": -3.3, "lower_mark_eV": -4.3, "upper_mark_eV": -1.7}, "O 2p": {"electrons_per_atom": 5.1, "centre_eV": -2.27, "lower_mark_eV": -4.0, "upper_mark_eV": -0.7}}, "shares_within_0.3_eV_of_the_valence_band_top_percent": {"O 2p": 98, "Sr 4d": 1, "the rest": 1}, "shares_within_0.3_eV_of_the_conduction_band_bottom_percent": {"Ti 3d": 93, "O 2p": 4, "Sr 4d": 2, "Ba 5d": 1}, "shares_of_the_highest_filled_state_percent": {"O 2p": 99, "the rest": 1}, "shares_of_the_lowest_empty_state_percent": {"Ti 3d": 96, "Sr 4d": 3, "Ba 5d": 1}}, "structure": {"cell": {"a": 7.844, "c": 7.927}, "sites": [["Ba", "2a", 0, 0, 0.0004], ["Sr", "2a", 0, 0, 0.4955], ["Sr", "4b", 0, 0.5, 0.4962], ["Ti", "8c", 0.2497, 0.2497, 0.744], ["O", "8c", 0.2472, 0.2472, 0.5089], ["O", "8d", 0.2512, 0, 0.2589], ["O", "8d", 0.2527, 0, 0.7565]], "relaxed_in": "r²SCAN", "starting_structure": "an ordered model of a disordered alloy, made by putting other elements into a structure from the Materials Project or the Crystallography Open Database and relaxing it with the learned potential PET-OMat"}, "ground_state": {"method": "r²SCAN", "program": "our DFT code", "energy_above_hull_meV_per_atom": 5, "magnetic_order": "none"}, "notes_on_the_results": {"notes": ["The highest energy at which Ba 5p holds most of the states is −10.09 eV, and the next band begins 5.40 eV above that."]}, "run_times": {"this_property": ["Our DFT code, r²SCAN single point with density of states, 2 runs (20 atoms, 5×5×5 k-mesh, 10×10×10 k-mesh for the density of states): 46 to 48 s each on 16 vCPUs (Intel Xeon).", "Of these, the runs added for the analysis of the shells (methods run: r²SCAN) used 12 vCPU-minutes.", "Of these, the runs added for the analysis of the band edges (methods run: r²SCAN) used 13 vCPU-minutes.", "A calculation may also rest on runs that weren't added for it."]}}